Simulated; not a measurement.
{"formula": "Ta2NiPt", "space_group": "P4mm", "property": "electric field gradients and quadrupole couplings", "method": {"name": "r²SCAN", "program": "our DFT code", "known_error": "These runs use's own PAW data, which differ from the ground state's."}, "notes": ["The gradients are for atoms at rest. Vzz is the tensor's principal value of largest size. A coupling is the size of eQVzz/h, for the isotope's tabulated quadrupole moment Q (Stone, IAEA, INDC(NDS)-0833, 2021). A site's number counts its element's sites in the structure's order.", "Spin–orbit coupling is left out, which can move the gradients at and beside Ta and Pt. In our tests it moved some heavy elements' by next to nothing, and Bi's in Bi₂Se₃ by over half.", "We haven't compared a gradient at Pt with measurement, so the known error doesn't cover it."], "caution": "Some of these results are doubtful; see the notes after them.", "values": {"sites": {"Ta1": {"Vzz_1e21_V_per_m2": 5.68, "asymmetry": 0.0, "isotope": "181Ta", "quadrupole_coupling_size_MHz": 435, "highest_NQR_line_MHz": 93.2}, "Ta2": {"Vzz_1e21_V_per_m2": 4.84, "asymmetry": 0.0, "isotope": "181Ta", "quadrupole_coupling_size_MHz": 371, "highest_NQR_line_MHz": 79.6}, "Ni": {"Vzz_1e21_V_per_m2": -3.12, "asymmetry": 0.0, "isotope": "61Ni", "quadrupole_coupling_size_MHz": 12.2, "highest_NQR_line_MHz": 6.11}, "Pt": {"Vzz_1e21_V_per_m2": -17.0, "asymmetry": 0.0, "Vzz_axis": "along c (towards a neighbouring Ta)"}}}, "structure": {"cell": {"a": 3.233, "c": 5.932}, "sites": [["Ta", "1a", 0, 0, 0], ["Ta", "1b", 0.5, 0.5, 0.3032], ["Ni", "1a", 0, 0, 0.5078], ["Pt", "1b", 0.5, 0.5, 0.7609]], "relaxed_in": "r²SCAN", "starting_structure": "a calculated one from the Alexandria database"}, "ground_state": {"method": "r²SCAN", "program": "our DFT code", "energy_above_hull_meV_per_atom": 24, "magnetic_order": "none"}, "notes_on_the_results": {"notes": ["By Löwdin's projections in our DFT code, Pt's d orbitals hold 8.87 electrons, and dxy + dx²−y² − (dxz + dyz)/2 − dz² is +0.07, with z along the axis of Vzz. These counts move charge from anions to cations, so they compare only between sites with like neighbours, and to about 0.03 electron. A positive imbalance makes Vzz more positive, but uneven p orbitals, which aren't counted, often outweigh it.", "The gradient at Pt is what is left of large parts that cancel.", "The gradient at Ni is less sure than the known error says. In our repeats of gradients over 0.3 × 10²¹ V/m² that passed our other checks, our DFT code's and VASP's sizes differed by over a quarter at 17 of 48 sites of Ni, against 4% of the sites of most other elements.", "At Ta1, Ta2 and Ni, a coarser mesh of k-points may change the gradient by up to a quarter, or by 0.04 × 10²¹ V/m² where it is small."]}, "run_times": {"this_property": ["Our DFT code, r²SCAN single point with electric field gradients (4 atoms, 16,250 k-points): 6.1 min on 4 vCPUs (Intel Xeon).", "Our DFT code, r²SCAN single point with electric field gradients on a coarser k-mesh as a check (4 atoms, 6,300 k-points): 86 s on 4 vCPUs (Intel Xeon).", "Our DFT code, r²SCAN single point (4 atoms, 3,388 k-points): 27 s on 4 vCPUs (AMD EPYC).", "Together these used 32 vCPU-minutes."]}}